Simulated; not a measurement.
{"formula": "Zr2Pt2Cu2InAl", "space_group": "P-4m2", "property": "relaxed structure and formation energy", "method": {"name": "r²SCAN", "program": "dft", "known_error": "On alloys and other crystals with few anions or none in our tests, it missed measured formation enthalpies by 0.05 eV per atom and volumes by 1.5% on average. Its competing phases and elements may have used any of our builds. Put on one zero, their energies agreed within 0.13 meV per atom in nine of ten, but about one magnetic run in fifty ended in another state."}, "notes": ["A learned potential took the relaxation's first steps, and DFT finished it. No distortion of lower symmetry was looked for, except any that an order of spins or orbitals brings, so the crystal may be unstable against one.", "The values with spin–orbit coupling rest on a further run, with no atom moved. All the others leave it out.", "The hull is built from a list of measured and predicted phases of these elements, in the same method. Most of those were relaxed by a learned potential and then loosely by DFT, which in a few left the potential's cell as it was.", "In our tests the cohesive energies of 22 transition metals missed by 0.4 eV per atom on average, and a compound carries its elements' errors in proportion.", "The states at the Fermi level are averaged over about 0.1 eV.", "A label such as Zr1 counts that element's sites, in the structure's order.", "Our list of phases has no other structure of this formula, so none was compared."], "structure": {"cell": {"a": 4.534, "c": 6.446}, "sites": [["Zr", "1a", 0, 0, 0], ["Zr", "1c", 0.5, 0.5, 0.5], ["Pt", "2g", 0, 0.5, 0.267], ["Cu", "2g", 0, 0.5, 0.7323], ["In", "1b", 0.5, 0.5, 0], ["Al", "1d", 0, 0, 0.5]], "relaxed_in": "r²SCAN", "before_relaxation": {"source": "a calculated one from the Open Quantum Materials Database", "space_group": "P-4m2", "cell": {"a": 4.567, "c": 6.484}, "sites": [["Zr", "1a", 0, 0, 0], ["Zr", "1c", 0.5, 0.5, 0.5], ["Pt", "2g", 0, 0.5, 0.2691], ["Cu", "2g", 0, 0.5, 0.738], ["In", "1b", 0.5, 0.5, 0], ["Al", "1d", 0, 0, 0.5]]}}, "values": {"formation_energy_eV_per_atom": -0.737, "energy_above_hull_meV_per_atom": 39, "cohesive_energy_eV_per_atom": 5.3, "band_gap_eV": 0.0, "states_at_fermi_level_per_eV_per_atom": 0.36, "unenhanced_sommerfeld_coefficient_mJ_per_K2_per_mol_of_atoms": 0.85, "density_g_per_cm3": 10.54, "volume_Å3_per_atom": 16.57, "magnetic_order": "none", "formation_energy_with_spin_orbit_eV_per_atom": -0.731, "band_gap_with_spin_orbit_eV": 0.0, "states_at_fermi_level_with_spin_orbit_per_eV_per_atom": 0.36, "dimensions_of_bonding": 3, "is_polar": false, "nearest_neighbours_Å": {"Cu–Al": 2.72, "Zr–Cu": 2.72, "Zr–Pt": 2.72, "Pt–In": 2.85}, "neighbours": {"Zr1": "4 Pt at 2.85 Å, 4 Cu at 2.85 Å, 4 In at 3.21 Å and 2 Al at 3.22 Å", "Zr2": "4 Cu at 2.72 Å, 4 Pt at 2.72 Å, 4 Al at 3.21 Å and 2 In at 3.22 Å", "Pt": "4 Zr (2 at 2.72 and 2 at 2.85 Å), 2 Al at 2.72 Å, 2 In at 2.85 Å and 5 Cu (1 at 3.00 and 4 at 3.21 Å)", "Cu": "4 Zr (2 at 2.72 and 2 at 2.85 Å), 2 Al at 2.72 Å, 2 In at 2.85 Å and 5 Pt (1 at 3.00 and 4 at 3.21 Å)", "In": "4 Pt at 2.85 Å, 4 Cu at 2.85 Å and 6 Zr (4 at 3.21 and 2 at 3.22 Å)", "Al": "4 Cu at 2.72 Å, 4 Pt at 2.72 Å and 6 Zr (4 at 3.21 and 2 at 3.22 Å)"}, "lowest_mixture_of_other_formulas": [{"formula": "ZrPtAl", "space_group": "P-62c", "share_of_atoms": 0.375, "formation_energy_eV_per_atom": -1.139, "structure_is_from": "the Materials Project"}, {"formula": "ZrPtIn", "space_group": "P-62c", "share_of_atoms": 0.375, "formation_energy_eV_per_atom": -0.932, "structure_is_by_analogy": true}, {"formula": "Cu", "share_of_atoms": 0.25}], "energy_above_that_mixture_meV_per_atom": 39}, "notes_on_the_results": {"notes": ["The formation energy is relative to ω-Zr (lower in r²SCAN than its usual form), fcc Pt, fcc Cu, tetragonal In and fcc Al.", "No lower state came from starting with parallel or opposed spins."]}, "run_times": {"relaxation_and_ground_state": ["The learned potential PET-MAD, first guess at the structure, which DFT may not use (8 atoms): 11 s on 4 vCPUs (Intel Xeon).", "r²SCAN single point, 9 runs: from 9 s (8 atoms, 256 k-points, light settings) to 32 s (16 atoms, 128 k-points, spin-polarised, light settings) on 4 vCPUs (AMD EPYC), summing to 3.1 min.", "r²SCAN single point (16 atoms, 128 k-points, spin-polarised, light settings): 16 s on 16 vCPUs (AMD EPYC).", "r²SCAN relaxation (8 atoms, 256 k-points, 4 steps): 23 s on 4 vCPUs (AMD EPYC).", "r²SCAN single point with band energies (8 atoms, 360 k-points, bands at 160 k-points): 27 s on 4 vCPUs (AMD EPYC).", "r²SCAN single point with density of states (8 atoms, 245 k-points, 1,960-point k-mesh for the density of states): 19 s on 4 vCPUs (AMD EPYC).", "r²SCAN+SOC single point with density of states (8 atoms, 245 k-points, 1,960-point k-mesh for the density of states): 24 s on 16 vCPUs (AMD EPYC).", "Together these used 28 vCPU-minutes."]}}